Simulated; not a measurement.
{"formula": "Cs3Au2F", "space_group": "Cmcm", "property": "effective masses", "method": {"name": "r²SCAN without spin–orbit coupling or phonons, as the bare bands' conductivity masses, averaged over each edge's carriers at 300 K", "program": "The DFT code and BoltzTraP2 26.3.1", "known_error": "In our tests against HSE06 with spin–orbit coupling, r²SCAN's mean masses were 8% off for the electrons of 12 semiconductors and 13% off for the holes of nine, which were mostly too light."}, "notes": ["A carrier's mass is the harmonic mean over directions.", "The distance to the next band is the least at one k-point, among the states within 0.1 eV of the edge.", "Spin–orbit coupling on its heavy atoms can change the masses markedly.", "Values are capped at 50 mₑ. A heavier mass is only rough, and the interpolation's noise can make it far too light.", "Coordinates of k are in the reciprocal axes of the conventional cell.", "The remaining notes are on the crystal's structure and ground state.", "In an intermetallic compound, boride, carbide or silicide of a transition metal, the gap in r²SCAN can be too wide as well as too narrow."], "values": {"electron_mass_mₑ": 0.71, "electron_masses_by_direction_mₑ": {"along a": 0.37, "along c": 0.84, "along b": 3.2}, "electron_density_of_states_mass_mₑ": 1.9, "effective_density_of_conduction_states_at_300_K_per_cm3": 6.4e+19, "conduction_bottom_at": "near k = (0.49, 0, 0)", "distance_to_the_next_conduction_band_eV": 0.0, "hole_mass_mₑ": 1.3, "hole_masses_by_direction_mₑ": {"along c": 0.6, "along a": 1.4, "along b": "over 50"}, "hole_density_of_states_mass_mₑ": 2.0, "effective_density_of_valence_states_at_300_K_per_cm3": 7.3e+19, "valence_top_at": "near k = (0.49, 0, 0)", "distance_to_the_next_valence_band_eV": 0.46}, "structure": {"cell": {"a": 4.61, "b": 25.215, "c": 8.223}, "sites": [["Cs", "4c", 0, 0.2189, 0.25], ["Cs", "8f", 0, 0.4169, 0.0056], ["Au", "4c", 0, 0.0023, 0.25], ["Au", "4c", 0, 0.8336, 0.25], ["F", "4c", 0, 0.6561, 0.25]], "relaxed_in": "r²SCAN", "starting_structure": "a calculated one from the Alexandria database"}, "ground_state": {"method": "r²SCAN", "program": "dft", "energy_above_hull_meV_per_atom": 50, "magnetic_order": "none"}, "notes_on_the_results": {"notes": ["Holes, whose edge lies at a point near k = (0.49, 0, 0): 0.60 mₑ along c, 1.43 along a and 150 along b, with a harmonic mean of 1.26. Their density-of-states mass, with all bands and valleys, is 2.03 mₑ. At the edge's own wavevector, the next band lies 0.54 eV lower. Among the states within 0.1 eV of the edge, that vertical distance falls to about 0.46 eV."]}, "run_times": {"this_property": ["r²SCAN single point with band energies, 2 runs (12 atoms, 20 k-points): 15 s (bands at 1 k-point) and 57 s (bands at 30 k-points) on 4 vCPUs (Intel Xeon).", "r²SCAN single point with band energies, 5 runs (12 atoms, 20 k-points): from 9 s (bands at 178 k-points) to 47 s (bands at 320 k-points) on 16 vCPUs, summing to 90 s.", "BoltzTraP2, band interpolation and Boltzmann transport (12 atoms, 4 bands, 467 irreducible k-points): 17 s on 4 vCPUs (AMD EPYC).", "Together these used 30 vCPU-minutes."]}}